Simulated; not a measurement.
{"formula": "TlMn2In2Cl7", "space_group": "C2/m", "property": "band gap", "method": {"name": "HSE06, without phonons or spin–orbit coupling, but for the values that name the coupling", "program": "dft", "known_error": "In our tests on 44 magnetic insulators of 3d metals, HSE06 missed the measured gap, mostly an edge of absorption, by 0.7 eV on average, and was usually too wide."}, "notes": ["Whether the gap is direct is judged in the zone of the magnetic cell, which is twice as large as the crystal's primitive cell and folds its bands.", "Excitations within a partly filled d shell can absorb light far below this gap.", "That is with the moments along c, and is only an estimate, since a magnet's band edges may be other states in the two methods.", "The remaining notes are on the crystal's structure and ground state.", "r²SCAN+U+rVV10 can choose the wrong magnetic order, or give one to a crystal that really has none."], "values": {"band_gap_eV": 3.98, "gap_type": "direct", "least_direct_gap_eV": 3.98, "band_gap_with_spin_orbit_eV": 3.85, "sizes_of_the_largest_moments_within_atomic_spheres_μB": {"Mn": 4.43}}, "structure": {"cell": {"a": 7.075, "b": 7.049, "c": 13.051, "beta": 101.67}, "sites": [["Tl", "2a", 0, 0, 0], ["Mn", "4i", 0.4229, 0, 0.8021], ["In", "4i", 0.1902, 0, 0.3687], ["Cl", "2b", 0, 0.5, 0], ["Cl", "4i", 0.3711, 0, 0.6086], ["Cl", "8j", 0.181, 0.2521, 0.8091]], "relaxed_in": "r²SCAN+U+rVV10 (U = 1.7 eV on Mn)", "starting_structure": "a calculated one from the Alexandria database"}, "ground_state": {"method": "r²SCAN+U+rVV10", "program": "dft", "energy_above_hull_meV_per_atom": 30, "band_gap_eV": 3.4, "band_gap_with_spin_orbit_eV": 3.27, "magnetic_order": "antiferromagnetic"}, "notes_on_the_results": {"notes": ["The gap with spin–orbit coupling is HSE06's, less the 0.13 eV that the coupling takes from the gap in r²SCAN+U+rVV10 on this structure."]}, "run_times": {"this_property": ["HSE06 single point with band energies (24 atoms, 9 k-points, bands at 6 k-points, spin-polarised): 74 s on 16 vCPUs (Intel Xeon)."]}}